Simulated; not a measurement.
{"formula": "Ag2Te", "space_group": "P2_12_12_1", "property": "Bader charges", "method": {"name": "r²SCAN, with Bader's analysis of the density", "program": "our DFT code", "known_error": "In our tests on over 100 crystals, our DFT code's and VASP's mean charges of an element differed by 0.01 e in the median, and by about 0.3 e at most, in perchlorates, where our DFT code's match a calculation with all the electrons."}, "notes": ["A Bader charge is not an oxidation state: in a salt it's usually smaller, and in an alloy it also counts how the atoms share the space.", "Our own script averages the atoms' charges, and gives any maximum of the density on a bond between two like atoms of a non-metal or metalloid to those atoms.", "Electrons between the atoms, as in an electride, count as an atom's unless the density has a maximum there.", "The values leave out spin–orbit coupling.", "The remaining notes are on the crystal's structure and ground state.", "r²SCAN puts Cu's and Ag's filled d levels too high, so such a compound's gap is typically 0.6 to 1.1 eV too narrow, and can close."], "structure": {"cell": {"a": 4.503, "b": 7.761, "c": 7.94}, "sites": [["Ag", "4a", 0.1175, 0.1689, 0.0971], ["Ag", "4a", 0.1177, 0.1386, 0.7329], ["Te", "4a", 0.1021, 0.5352, 0.088]], "relaxed_in": "r²SCAN", "starting_structure": "a calculated one from the Alexandria database"}, "values": {"mean_charges_e": {"Ag": 0.16, "Te": -0.33}, "mean_basin_volumes_Å3": {"Ag": 19.5, "Te": 30.5}}, "ground_state": {"method": "r²SCAN", "program": "our DFT code", "energy_above_hull_meV_per_atom": 8, "magnetic_order": "none"}, "notes_on_the_results": {"notes": ["The remaining notes are on the crystal's structure and ground state.", "The crystal lies 8 meV per atom above another structure of this formula, one from our own calculations in space group P2_1/c."]}, "run_times": {"this_property": ["Our DFT code, r²SCAN single point with Bader charges (12 atoms, 320 k-points): 22 s on 16 vCPUs (AMD EPYC)."]}}